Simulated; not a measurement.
{"formula": "ErAu", "space_group": "Pm-3m", "property": "relaxed structure and ground state", "method": {"name": "OFR2", "program": "VASP 6.6.1", "in_general": "The crystal is relaxed with density functional theory in VASP, a plane-wave PAW code, using OFR2, a meta-GGA functional that takes the density's Laplacian in place of the orbitals' kinetic energy, with spin. DFT starts from a learned potential's guess (PET-MAD or PET-OMat) where that lies near the starting structure, and from the starting structure too where the guess goes far. A few collinear magnetic orders are tried wherever a moment survives, and the relaxation keeps the starting symmetry unless such an order lowers it. All this is at 0 K, for perfectly ordered crystals, without zero-point energy, spin–orbit coupling, a Hubbard U or long-range dispersion forces. VASP gives the energies, forces and stresses, and our own optimiser moves the atoms and the cell, with the stress corrected for the finite cutoff. In our tests 14 of 17 magnets with up to four atoms gave a result, for 4 to 38 core-hours each, and most larger ones hadn't after three hours on 16 CPUs. Its stress missed its energy's slope by enough to move the volumes of elemental H, Mn and Fe by 4 to 5%, and its forces on Zr were noisy by up to 0.08 eV/Å. Two elements that it doesn't take here converged in it to energies that seem too low by over 0.1 eV per atom, and a compound could do the same.", "caveats": ["Holding 4f in the core can leave false steps in formation energy against La and Lu, which keep it in the valence. We haven't measured them in OFR2. A frozen 4f shell overstates the lanthanides' contraction. In our r²SCAN tests against measured cells, insulators' volumes were typically 2% too large with Pr or Nd and 1 to 2% too small with Dy to Tm, against 0.5% too large with Y, La or Lu.", "In our tests this functional took one or more elements, which it isn't run on, to energies that seem too low by over 0.1 eV per atom. A compound could do the same.", "Our PAW files hold the 4f electrons of Er in the core, as those of a trivalent ion, so its 4f moments and levels are left out unless a method treats that shell by name."]}, "notes": ["Er is calculated as trivalent, with its 4f electrons held in the core, so their moment and levels are left out.", "Holding 4f in the core can leave false steps in formation energy against La and Lu, which keep it in the valence. We haven't measured them in OFR2. A frozen 4f shell overstates the lanthanides' contraction. In our r²SCAN tests against measured cells, insulators' volumes were typically 2% too large with Pr or Nd and 1 to 2% too small with Dy to Tm, against 0.5% too large with Y, La or Lu."], "values": {"volume_Å3_per_atom": 21.65, "density_g_per_cm3": 13.97, "formation_energy_eV_per_atom": -0.91, "band_gap_eV": 0.0, "magnetic_order_without_4f_moments": "none"}, "structure": {"cell": {"a": 3.512}, "sites": [["Er", "1a", 0, 0, 0], ["Au", "1b", 0.5, 0.5, 0.5]], "relaxed_in": "OFR2", "starting_structure": "a measured one from the Crystallography Open Database", "before_relaxation": {"space_group": "Pm-3m", "cell": {"a": 3.535}, "sites": [["Er", "1a", 0, 0, 0], ["Au", "1b", 0.5, 0.5, 0.5]]}}, "measured": ["Measured at an unlisted temperature: a = 3.535 Å (McMasters et al., Journal of the Less Common Metals, 1971; COD 1510124). The relaxed volume is 1.9% smaller."], "notes_on_the_results": {"notes": ["Relaxed ErAu: space group Pm-3m, 2 atoms in the primitive cell, 21.65 Å³ per atom, 13.97 g/cm³", "Neighbours: Er has 8 Au at 3.04 Å and 6 Er at 3.51 Å. Au has 8 Er at 3.04 Å and 6 Au at 3.51 Å.", "Formation energy: −0.910 eV per atom, from hcp Er (space group P6_3/mmc) and fcc Au (space group Fm-3m).", "Magnetism: no moments. No lower state came from starting with parallel or opposed spins. Er's 4f moment is left out, since its 4f electrons are held in the core.", "Band gap (OFR2): none, so it is a metal. The density of states at the Fermi level, averaged over about 0.1 eV, is 0.46 per eV per atom."]}, "run_times": {"this_calculation": ["VASP, OFR2 single point, 7 runs (light settings): from 27 s (2 atoms, 5×5×5 k-mesh, spin-polarised) to 2.1 min (4 atoms, 512 k-points, spin-polarised) on 4 vCPUs, summing to 7.2 min.", "The learned potential PET-OMat, finite-difference Hessian to precondition DFT's relaxation, 2 runs (2 atoms): 9 to 11 s each on 4 vCPUs (Intel Xeon).", "VASP, OFR2 relaxation, 2 runs (2 atoms, 3 steps): 59 s (11×11×11 k-mesh) and 2.8 min (2,916 k-points) on 4 vCPUs (Intel Xeon).", "VASP, OFR2 single point with band energies (2 atoms, 11×11×11 k-mesh, bands at 118 k-points): 80 s on 4 vCPUs (AMD EPYC).", "Together these used 51 vCPU-minutes."]}}